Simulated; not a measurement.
{"formula": "EuTe", "space_group": "Fm-3m", "property": "the optical frequencies, with the atoms that move in each", "method": {"name": "lattice dynamics at Γ, starting from the crystal as relaxed in optB88-vdW", "program": "VASP 6.6.1", "run_in": "optB88-vdW", "as_run": ["VASP calculated the vibrations at Γ from displacements in optB88-vdW, for the relaxed crystal, in its magnetic order."], "in_general": "The harmonic frequencies at the zone centre of the primitive cell are calculated in the ground state's own method and magnetic order, for a metal or an insulator. They leave out the longitudinal shift, anharmonicity and the rest of the zone, so they can't show that a crystal is stable. Against 15 or more crystals' measurements, r²SCAN's and HSE06's highest frequency was typically 2 or 3% off, more if soft. Our DFT code gives the force constants, or VASP the forces on displaced atoms, from which our own scripts take them. The scripts impose the crystal's symmetry and the acoustic sum rule, and find the modes.", "caveats": ["The ground state's runs didn't search the filling of the open d or f shell, so a state of lower energy, perhaps with a gap, may have been missed."]}, "notes": ["VASP calculated the vibrations at Γ from displacements in optB88-vdW, for the relaxed crystal, in its magnetic order."], "structure": {"cell": {"a": 6.507}, "sites": [["Eu", "4a", 0, 0, 0], ["Te", "4b", 0.5, 0.5, 0.5]], "relaxed_in": "optB88-vdW", "starting_structure": "a measured one from the Crystallography Open Database"}, "values": {"lowest_optical_vibration_at_Γ_in_cm⁻¹": 115, "highest_vibration_at_Γ_without_the_longitudinal_shift_in_cm⁻¹": 115}, "notes_on_the_results": {"notes": ["Optical vibrations at Γ in cm⁻¹: 115 (×3). Its kinetic energy is 54% Te and 46% Eu.", "Each element's frequency in cm⁻¹, if one of its atoms moved in every primitive cell, all in step, with the other atoms held, as a root mean square over sites and directions: Eu 77 and Te 84. The root mean square of all the frequencies at Γ, with the three acoustic ones as zero, is 81 cm⁻¹."]}, "run_times": {"this_calculation": ["VASP, optB88-vdW forces in one displaced cell for Γ phonons, 2 runs (2 atoms, 14×14×14 k-mesh, spin-polarised): 2.8 to 3.0 min each on 16 vCPUs."]}}